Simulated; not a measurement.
{"formula": "Na2MnGeS4", "space_group": "I-4", "property": "effective masses", "method": {"name": "r²SCAN without spin–orbit coupling or phonons, as the bare bands' conductivity masses, averaged over each edge's carriers at 300 K", "program": "The DFT code and BoltzTraP2 26.3.1", "known_error": "We have no test on magnets or on bands as narrow as its holes', whose masses depend strongly on the functional, and whose real carriers often hop as small polarons."}, "notes": ["A carrier's mass is the harmonic mean over directions.", "The distance to the next band is the least at one k-point, among the states within 0.1 eV of the edge.", "The moments are held in their order, which a real crystal may have lost at 300 K. Another order, even of nearly the same energy, can halve or double a heavy mass.", "The remaining notes are on the crystal's structure and ground state.", "r²SCAN can choose the wrong magnetic order, or give one to a crystal that really has none."], "caution": "The crystal's structure or ground state is in some doubt; see the notes after the results.", "structure": {"cell": {"a": 6.399, "c": 9.203}, "sites": [["Na", "2a", 0, 0, 0], ["Na", "2c", 0, 0.5, 0.25], ["Mn", "2b", 0, 0, 0.5], ["Ge", "2d", 0, 0.5, 0.75], ["S", "8g", 0.1876, 0.2723, 0.6225]], "relaxed_in": "r²SCAN", "starting_structure": "a calculated one, made by putting other elements into a structure from the Materials Project or the Crystallography Open Database and relaxing it with the learned potential PET-OMat"}, "values": {"electron_mass_mₑ": 2.6, "electron_masses_by_direction_mₑ": {"in the ab plane": 2.1, "along c": 5.3}, "electron_density_of_states_mass_mₑ": 2.8, "effective_density_of_conduction_states_at_300_K_per_cm3": 1.2e+20, "distance_to_the_next_conduction_band_of_its_spin_eV": 0.43, "hole_mass_mₑ": 7.1, "hole_masses_by_direction_mₑ": {"in the ab plane": 5.8, "along c": 13}, "hole_density_of_states_mass_mₑ": 7.3, "effective_density_of_valence_states_at_300_K_per_cm3": 5e+20, "distance_to_the_next_valence_band_of_its_spin_eV": 0.35}, "ground_state": {"method": "r²SCAN", "program": "dft", "energy_above_hull_meV_per_atom": 14, "magnetic_order": "antiferromagnetic"}, "notes_on_the_results": {"notes": ["The magnetic cell is twice as large as the crystal's primitive cell. That folds the bands, so the next band can be the same one, brought from another wavevector.", "The remaining notes are on the crystal's structure and ground state.", "The crystal's relaxation began in space group C2 with 8 atoms in the primitive cell, and ended within 0.03 Å of the higher symmetry of space group I-4.", "Without a U, the gap in r²SCAN of a compound with moments on an open d shell can be several times too narrow."]}, "run_times": {"this_property": ["r²SCAN single point with band energies, 6 runs (16 atoms, 96 k-points, spin-polarised): from 16 s (bands at 46 k-points) to 2.4 min (bands at 320 k-points) on 16 vCPUs, summing to 5.5 min.", "BoltzTraP2, band interpolation and Boltzmann transport (16 atoms, 10 bands, 354 irreducible k-points): 6 s on 4 vCPUs (AMD EPYC).", "Together these used 89 vCPU-minutes."]}}